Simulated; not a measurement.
{"formula": "LiAu", "space_group": "Pm-3m", "property": "orbital make-up of the electronic states", "method": {"name": "r²SCAN, with Löwdin's projections of the states", "program": "our DFT code", "known_error": "In our tests on 61 crystals, our DFT code and VASP agreed within 0.05 eV on a centre and 1 point on a share nine times in ten, but another choice of orbitals often changes a share by 10 to 60% of itself, and typically moves a centre by 0.1 eV, or by 0.3 for an early metal's d and 0.7 for a metal's p."}, "notes": ["Our DFT code projects the states on free atoms' orbitals, made orthogonal by Löwdin's method, and our own script averages over energy, so counts and shares are approximate.", "A shell's centre is the mean energy of the middle 80% of its filled states, over all its element's atoms, and its marks are the means around their 10% and 90% points. Its count includes its share of the bonds, so a formally empty shell has one too.", "Energies are from the Fermi level, and states are counted down to −12 eV. A shell may have gaps between its marks, so its centre is a mean and needn't be a level. Weight in a distant band can pull a mark far out, and the centre too.", "Densities of states are of both spins, and are converged to about 5%, except beside narrow peaks and in dips. Those at the Fermi level are averaged over about 0.1 eV, so beside a steep edge they take in its tail.", "These states are calculated without spin–orbit coupling, which would split Au 5d."], "caution": "Some of these results are doubtful; see the notes after them.", "structure": {"cell": {"a": 3.093}, "sites": [["Li", "1a", 0, 0, 0], ["Au", "1b", 0.5, 0.5, 0.5]], "relaxed_in": "r²SCAN", "starting_structure": "a calculated one from the Materials Project"}, "values": {"filled_shells": {"Au 5d": {"electrons_per_atom": 9.8, "centre_eV": -4.46, "lower_mark_eV": -5.5, "upper_mark_eV": -3.2}}, "states_at_the_fermi_level_per_eV_per_atom": 0.22, "mean_states_per_eV_per_atom_in_ranges_from_the_fermi_level": {"−1.5 to 0 eV": 0.2, "−0.3 to 0 eV": 0.2, "0 to 0.3 eV": 0.25, "0 to 1.5 eV": 0.25}, "shares_at_the_fermi_level_percent": {"Au 5d": 10, "the rest": 90}, "states_at_the_fermi_level_per_eV_per_atom_of_its_element": {"Au 5d": 0.043}}, "ground_state": {"method": "r²SCAN", "program": "our DFT code", "energy_above_hull_meV_per_atom": 0, "magnetic_order": "none"}, "notes_on_the_results": {"notes": ["Within 1.5 eV of the Fermi level the density of states, per eV and atom and averaged over about 0.1 eV, is highest (0.26) at +0.20 eV. Within 1.5 eV of the Fermi level it is lowest (0.18) at −0.55 eV.", "The rest of the states lies in shells that aren't named, such as most elements' outer s, or in no orbital, as between the atoms. At the Fermi level it is so large that the named shells are a poor description. Most metals' empty p shells aren't projected on, so their neighbours' counts and shares take in part of that weight."]}, "run_times": {"this_property": ["Our DFT code, r²SCAN single point with density of states (2 atoms, 11×11×11 k-mesh, 21×21×21 k-mesh for the density of states): 5 s on 4 vCPUs (Intel Xeon)."]}}